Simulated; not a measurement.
{"step": "Ru(chd)(CO)3* → Ru(chd)(CO)2* + CO*", "covered_by": "O*, 8 in the cell, or 5.0 a nm²", "abbreviations": {"chd": "1,3-cyclohexadiene, C6H8"}, "face": "Ru(0001)", "about": "Part of a network of reactions for the thermal atomic layer deposition of Ru on itself. The slab was cut from the crystal at rev-vdW-DF2's lattice (a = 2.711, c = 4.276 Å), and is 6.4 Å thick, with its lowest 50% of atoms held. In rev-vdW-DF2's tests of this slab with Cl, CO and an adatom, a finer k-mesh than the energies' moved an energy of adsorption by up to 0.01 eV (0.5%), a wider cell (where the site was the same) by 0.01 eV (0.6%), and more held layers by 0.07 eV (3.3%), where the percentages are of those energies' mean size.", "method": "Plane-wave PAW DFT in our DFT code. rev-vdW-DF2 made the structures and vibrations, from starts that learned potentials proposed, and r²SCAN+rVV10, optB88-vdW and RPBE are single points on those structures. optB88-vdW is close kin to rev-vdW-DF2, so their agreement shows little. RPBE has no dispersion, so it binds large fragments too weakly, to the slab and to each other. A star marks what is adsorbed. Energies are electronic, with no zero-point energy unless they say so. PET-MAD ran with D3 dispersion. The slab is Ru100, with its lowest 50 atoms held, in a cell of 1.59 nm² by 25 Å, with a dipole correction. Its k-mesh is 2×2 shifted for structures and 3×3 shifted for energies, which are extrapolated from a Gaussian smearing of 0.2 eV. Each energy had a search for lower electronic states. rev-vdW-DF2's also tested for a magnet, and the other methods have spin only where it found one. In a bond or a structure the slab's atoms are marked (s) and the layer's (l), and z is from the slab's highest atom under the layer alone. Atoms count as bonded within 1.22 times the sum of their covalent radii plus 0.1 Å, and hollows of different stacking aren't told apart. Wavenumbers are with the slab held still, so by the reduced mass the stretch of a bond to one of its atoms is too low, by up to about half where that atom is much the lighter. The layer is held still too, so the stretch of a heavy atom's bond to one of its light atoms can be several times too low. The layer's copies are spectators, and whatever the equation names is added to them. Every structure has that same count, which stay whole on the slab but are arranged anew, and its energy is taken against the layer alone, as its own search arranged it, which needn't be the lowest way. What is added can squeeze the spectators into the rest of a small cell, which can cost more than on a wide face at this coverage. Only a metal atom that is added, bare or in a complex, may bond to spectators, and not if one of its ligands is their like. Any other bond to one counts as another species, and so as another step. Whether such a layer would form, or last at a process's temperature, isn't tested here. Each reactant and product is at its lowest found, in a cell of its own with the whole layer. But Ru(chd)(CO)3* was sought by landing the free molecule, so a lower form may lie behind a barrier. A path may pass through such a form, and the values still count from the given one.", "the_layer_alone_in_rev-vdW-DF2": {"copies_by_their_bonds": {"O to 3 Ru": 8}}, "search": "The learned potential PET-MAD began 18 scans and 40 guesses with the bonds half made, tried tops in 64 further arrangements of the spectators, and refined the lowest. DFT tried 3 of its lowest paths, and a lower one may exist. Moves between sites, of the spectators too, are taken to be faster than the step.", "known_errors": ["Against 15 barriers of small molecules on Ru, Rh, Ir and NiAl, derived from measurements (three are those of functionals that match molecular beams, one of them RPBE), the mean absolute error was 0.41 eV (46% of the mean size) in rev-vdW-DF2, 0.50 (55%) in r²SCAN+rVV10, 0.35 (39%) in optB88-vdW and 0.16 (18%) in RPBE. On average rev-vdW-DF2 put the 7 from the gas 0.56 eV (77%) too low, the 5 splittings on the surface 0.29 eV (31%) too low and the 3 recombinations 0.28 eV (22%) too high. In rev-vdW-DF2, 29 differences between them of over 0.2 eV (0.87 on average) were 58% off, and 86% had the right sign. So rev-vdW-DF2 missed our pass mark (0.2 eV and 25%, with differences under 50% off and 85% right in sign). RPBE met it. Trends between faces are barely tested. No measured case had a halogen, a precursor or a large ligand, or was on Mo or a silicide.", "In all 26 whole reactions that were checked against tabulated enthalpies (of metal halides, carbonyls and RuO₄), all four methods put the way from the gaseous precursor to the film too far uphill, by a mean 1.6 to 1.9 eV a molecule (47% to 57% of the mean size). Their spread doesn't show this error, and how it's shared among the steps is unknown.", "That check is of clean faces. Among spectators only two values were checked, water's binding among O on Ru and CO's barrier to burning among O on Rh (with 0.44 of a layer, against the measured 0.5), and the mean absolute error was 0.18 eV (20% of the mean size) in rev-vdW-DF2, 0.33 (37%) in r²SCAN+rVV10, 0.18 (21%) in optB88-vdW and 0.27 (30%) in RPBE. These are too few for a pass.", "A lower arrangement may exist. A fragment that is no step's reactant has seldom had such a start.", "Of 161 random states and tops on covered faces, a search twice as long from another seed found one lower by over 0.1 eV for 29 (18%), by 1.12 eV at most, and only a higher one for 25. It found one for 1 of the 2 that had none.", "In 14 random cases with no spin in the narrower cells, VASP's r²SCAN+rVV10 gave the saddles' heights over their two ends within 0.008 eV of this program's on average (1.0% of their mean size), and 0.04 eV at worst."], "outcome": "The top is a saddle that was converged on DFT's forces, with a negative curvature along its mode. DFT relaxations from its two sides gave the structures before and after it. Those could stop at 0.05 eV/Å, so either may be a shelf and no true minimum.", "top_above_the_reactants_eV": {"covered": {"rev-vdW-DF2": 0.2, "r²SCAN+rVV10": 0.3, "optB88-vdW": 0.11, "RPBE": 0.06, "range": "0.24 eV, 143% of their mean size (0.19 eV without RPBE)"}, "clean": {"rev-vdW-DF2": 0.2, "r²SCAN+rVV10": 0.23, "optB88-vdW": 0.11, "RPBE": 0.14}}, "top_above_the_free_molecule_eV": {"covered": {"rev-vdW-DF2": -2.8, "r²SCAN+rVV10": -3.33, "optB88-vdW": -2.6, "RPBE": -0.22, "range": "3.11 eV, 139% of their mean size (0.73 eV without RPBE)", "signs": "agree"}, "clean": {"rev-vdW-DF2": -3.53, "r²SCAN+rVV10": -4.16, "optB88-vdW": -3.34, "RPBE": -1.05}}, "rise_of_the_top_from_the_clean_face_eV": {"rev-vdW-DF2": 0.73, "r²SCAN+rVV10": 0.84, "optB88-vdW": 0.74, "RPBE": 0.84, "range": "0.11 eV, 14% of their mean size (0.11 eV without RPBE)", "signs": "agree"}, "entrance": "PET-MAD pressed the molecule through the layer onto the slab and lifted it off in several ways, and DFT relaxed only the highest point of the lowest one or two, with the height of its centre held and springs that keep its bonds from stretching far, which can raise it. A point whose layer then moved by over 0.8 Å is passed over, so the easiest way in may be lower. It lay 2.2 Å from the slab, and at -0.42 eV against the free molecule in rev-vdW-DF2. So no clear barrier over the gas was seen, but the potential may hide one further in. In rev-vdW-DF2 it takes 0.7 eV/Å to hold it there, so it's on a steep slope, and the top lies elsewhere.", "rates": {"about": "By transition-state theory, at kT/h over the highest in free energy of the top and the two sides, with no tunnelling, diffusion or count of equivalent paths. Where two fragments meet, a constant is per site, and is to be multiplied by both coverages. The adsorbate's atoms vibrate harmonically on a rigid slab, with imaginary modes and those under 50 cm⁻¹ raised to that, which understates the entropy of what is loosely bound. They leave out the layer's own vibrations and the entropy of its arrangements. The products apart have no energy here, so no rise to them is counted.", "°C": [200, 300, 400], "forward": {"rev-vdW-DF2_zero_point_change_to_the_top_eV": -0.01, "rev-vdW-DF2_prefactor_over_the_top_at_300_°C_per_s": "1.2e+13", "log10_rate_constant_per_s": {"rev-vdW-DF2": [11.1, 11.5, 11.7], "r²SCAN+rVV10": [10.0, 10.6, 11.0], "optB88-vdW": [12.0, 12.2, 12.4], "RPBE": [12.6, 12.7, 12.8], "range": [2.6, 2.1, 1.8], "range_without_RPBE": [2.0, 1.6, 1.4]}}, "from_the_gas": {"about": "Of an ideal gas that is trapped at every collision, and then either leaves or takes this step, on 15 sites a nm². It assumes a free way to where the path begins, which may be a ready hole in the layer, so the real chance may be orders of magnitude lower.", "collisions_per_site_and_s_at_10_Pa": [5000.0, 4500.0, 4200.0], "log10_chance_per_collision_if_the_way_in_is_free": {"rev-vdW-DF2": [0.0, 0.0, 0.0], "r²SCAN+rVV10": [0.0, 0.0, 0.0], "optB88-vdW": [0.0, 0.0, 0.0], "RPBE": [-5.9, -6.3, -6.5], "range": [5.9, 6.3, 6.5], "range_without_RPBE": [0.0, 0.0, 0.0]}}}, "in_rev-vdW-DF2": {"apart": {"Ru(chd)(CO)3*": "Ru to 3 Ru; C to 3 Ru (×3); O to 1 Ru (×3)"}, "along_the_path": {"before": {"eV_against_the_top_on_the_structures_mesh": -0.04, "parting_Ru1–C20_Å": 2.24, "bonded": "Ru to 3 Ru; C to 3 Ru (×2); O to 1 Ru (×2); C to 1 Ru"}, "top": {"eV_against_the_top_on_the_structures_mesh": 0.0, "parting_Ru1–C20_Å": 2.75, "bonded": "Ru to 3 Ru; C to 3 Ru (×2); O to 1 Ru (×2); C to 2 Ru"}, "after": {"eV_against_the_top_on_the_structures_mesh": -0.55, "parting_Ru1–C20_Å": 4.5, "bonded": "Ru to 4 Ru; C to 3 Ru (×3); O to 1 Ru (×2)"}}, "at_the_top": {"bonds_to_the_slab_Å": {"Ru1–Ru(s)": [2.6, 2.84, 3.01], "C16–Ru(s)": [2.15, 2.19, 2.33], "O17–Ru(s)": [2.16], "C18–Ru(s)": [2.09, 2.32, 2.47], "O19–Ru(s)": [2.17], "C20–Ru(s)": [1.9, 2.52]}, "own_bonds_Å": {"Ru1–C2": 2.23, "Ru1–C4": 2.16, "C2–C4": 1.43, "Ru1–C6": 2.23, "C4–C6": 1.42, "C6–C8": 1.52, "C8–C11": 1.54, "Ru1–C14": 2.32, "C2–C14": 1.41, "C11–C14": 1.51, "Ru1–C16": 2.03, "C16–O17": 1.26, "Ru1–C18": 1.96, "C18–O19": 1.24, "C20–O21": 1.18}, "bader_charge_e": -0.87, "bader_charges_e": {"Ru1": 0.62, "C2": -0.09, "C4": -0.09, "C6": -0.07, "C8": 0.06, "C11": 0.06, "C14": -0.09, "C16": 0.4, "O17": -1.06, "C18": 0.48, "O19": -1.07, "C20": 0.73, "O21": -1.11}, "work_function_eV": {"the_layer_alone": 5.69, "with_it": 4.92}, "wavenumbers_cm-1": "60i 54 59 73 87 108 141 161 174 182 226 260 264 280 318 339 348 370 383 399 420 426 443 448 476 537 548 562 598 775 812 839 858 886 931 937 986 1000 1012 1063 1113 1129 1162 1212 1265 1304 1329 1365 1393 1419 1421 1438 1458 1465 1831 2911 2925 2967 3026 3062 3063 3096 3122", "to_the_nearest_spectators_Å": ["C16–O(l) 2.89", "C20–O(l) 3.31", "O19–O(l) 3.32"], "structure_Å": "Ru1 0.00 0.00 2.25; C2 0.15 0.94 4.27; H3 0.01 2.01 4.32; C4 -0.97 0.06 4.18; H5 -1.99 0.43 4.21; C6 -0.63 -1.31 3.95; H7 -1.44 -1.99 3.67; C8 0.54 -1.89 4.71; H9 0.74 -2.92 4.38; H10 0.25 -1.94 5.77; C11 1.79 -1.01 4.54; H12 2.51 -1.47 3.85; H13 2.33 -0.89 5.50; C14 1.42 0.37 4.04; H15 2.25 1.05 3.83; C16 -1.89 -0.07 1.52; O17 -2.94 -0.57 1.99; C18 0.84 -1.67 1.65; O19 0.89 -2.86 2.01; C20 0.89 2.54 1.69; O21 1.04 3.17 2.68; Ru(s) -0.67 -0.83 -0.12; Ru(s) 1.98 -0.80 0.13; Ru(s) 0.70 1.64 0.03; Ru(s) -3.36 -0.84 -0.12; Ru(s) -2.00 1.51 0.05; Ru(s) 0.72 -3.16 -0.13; Ru(s) 2.04 3.92 -0.09; O(l) -3.40 2.38 1.20; O(l) 3.41 4.62 1.17; O(l) 3.39 -4.85 1.13"}}, "run_times": ["a search for a fragment's layers with the learned potential PET-MAD (137 atoms): 3,325 s on 16 vCPUs (AMD EPYC).", "anneals by molecular dynamics, and relaxations with a learned potential, and not DFT (108 atoms): 91 s on one shared H100.", "relaxations with a learned potential, and not DFT (108 atoms): 1 s on one shared H100.", "rev-vdW-DF2 relaxation of a slab in our DFT code, 4 runs (108 atoms): 76 to 169 s each on 16 vCPUs (AMD EPYC).", "rev-vdW-DF2 single point on a slab in our DFT code, with a search for lower electronic states, 4 runs (108 to 129 atoms): 48 to 1,257 s each on 16 vCPUs (AMD EPYC).", "a search for a fragment's poses with the learned potential PET-MAD (121 atoms): 662 s on 16 vCPUs (AMD EPYC).", "a search for a step's saddles with the learned potential PET-MAD, 3 runs (121 to 129 atoms): 1,128 to 1,404 s each on 16 vCPUs (AMD EPYC).", "a search for a fragment's poses among spectators with the learned potential PET-MAD (129 atoms): 1,165 s on 16 vCPUs (AMD EPYC).", "rev-vdW-DF2 search for a saddle and its ends in our DFT code, with the learned potential PET-MAD choosing the steps (129 atoms): 2,878 s on 16 vCPUs (AMD EPYC).", "r²SCAN+rVV10 single point on a slab in our DFT code, with a search for lower electronic states, 2 runs (108 to 129 atoms): 403 to 597 s each on 16 vCPUs (AMD EPYC).", "optB88-vdW single point on a slab in our DFT code, with a search for lower electronic states, 2 runs (108 to 129 atoms): 111 to 148 s each on 16 vCPUs (AMD EPYC).", "RPBE single point on a slab in our DFT code, with a search for lower electronic states, 2 runs (108 to 129 atoms): 74 to 178 s each on 16 vCPUs (AMD EPYC).", "rev-vdW-DF2 force constants of an adsorbate by finite differences in our DFT code, 4 runs (129 atoms): 1,418 to 1,661 s each on 16 vCPUs (AMD EPYC)."]}